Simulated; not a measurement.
{"formula": "Fe3Ge", "space_group": "Pm-3m", "property": "lattice thermal conductivity", "of": {"temperature_K": 300}, "method": {"name": "the phonons' Boltzmann equation with three-phonon, four-phonon and isotope scattering but none by electrons or spins, and wave-like tunnelling between branches, on forces from r²SCAN", "program": "The DFT code, phono3py 4.13 and FourPhonon 1.3, with our own scripts for the force constants", "known_error": "In our test on six metals, against the lattice's part in published calculations that have the electrons' scattering, three came within 15% and three were about 2 to 4 times too high, and four carbides and nitrides that we checked for their high values were 4 to 9 times too high."}, "notes": ["The conductivity is a mean over directions, for the perfect lattice as it is at 0 K, whether or not that survives to this temperature.", "The force constants were fitted to the forces in 72 randomly displaced supercells, without the long-range forces of Born charges, which need a gap.", "The forces are those of its ferromagnetic order at 0 K. Heat that the spins carry is left out, and so is their scattering of phonons.", "In r²SCAN the crystal has no gap, or one of under 0.1 eV. Heat that electrons carry, which is most of a good metal's, is left out, and so is their scattering of phonons. In our test, InAs, InSb and black phosphorus, whose calculated gaps are under 0.1 eV, came within 13% of their measured conductivities. Cu, TiC and θ-TaN came within 15% of the lattice's part in published calculations that have that scattering, but W was 4 times as high. Al was about 2 to 3.5 times as high as published even without it.", "The strongest bonds set the cubic forces' share, which says little of a loosely held atom.", "The carriers' medians are weighted by the heat that each mode carries, and that of the free path needn't be the product of the other two. These medians follow whichever modes still carry the heat, so more scattering can raise them.", "Branches are counted from the lowest at each wavevector.", "The phonons' mesh has 3,375 wavevectors, and a listed mode's share of the heat is that of all its equivalent wavevectors together. The modes nearest Γ also stand for the longer waves that the mesh misses, so their shares, and those of the lowest frequencies, depend on the mesh.", "Tunnelling between branches is in the conductivity, and is left out of the shares of the heat and of the medians. Tunnelling isn't calculated again for any figure in grains, with one isotope or without four-phonon scattering.", "The grains' walls are taken to scatter every phonon.", "The heat capacity and the diffusivity too are the vibrations' alone.", "The supercells' electrons are smeared by 0.2 eV, which weakens any anomaly that comes from the Fermi surface.", "Wavevectors q are in the reciprocal axes of the conventional cell.", "The remaining notes are on the crystal's structure and ground state.", "r²SCAN can give a metal moments that are too large, or that the real one lacks, and can choose the wrong order."], "caution": "The crystal's structure or ground state is in some doubt; see the notes after the results.", "structure": {"cell": {"a": 3.663}, "sites": [["Fe", "3c", 0, 0.5, 0.5], ["Ge", "1a", 0, 0, 0]], "relaxed_in": "r²SCAN", "starting_structure": "a calculated one from the Materials Project"}, "values": {"conductivity_W_per_m_K": 14, "isotopically_pure_conductivity_W_per_m_K": 14, "conductivity_in_100_nm_grains_W_per_m_K": 12, "lattice_thermal_diffusivity_mm2_per_s": 4.5, "isochoric_heat_capacity_MJ_per_m3_K": 3.11, "heat_carriers": {"median_free_path_nm": 10, "median_speed_km_per_s": 2.6, "median_lifetime_ps": 4.2, "percent_of_heat_capacity_that_carries_half_the_heat": 10}, "frequency_below_which_heat_is_carried_cm-1": {"50%": 148, "90%": 224}, "percent_of_heat_by_frequency_cm-1": {"0 to 25": 2, "25 to 50": 8, "50 to 75": 7, "75 to 100": 11, "100 to 125": 11, "125 to 150": 13, "150 to 175": 14, "175 to 200": 13, "200 to 225": 12, "225 to 250": 5, "over 250": 4}, "percent_of_heat_by_branch": {"1": 16, "2": 16, "3": 25, "4": 4, "5": 6, "6": 7, "7 to 12": 26}, "modes_that_carry_the_most_heat": [{"branch": 3, "at": "q = (1/15, 1/15, 0)", "equivalent_wavevectors": 12, "frequency_cm-1": 50, "speed_km_per_s": 5.7, "lifetime_ps": 17, "percent_of_heat": 1.9}, {"branch": 3, "at": "q = (2/15, 1/15, 0)", "equivalent_wavevectors": 24, "frequency_cm-1": 75, "speed_km_per_s": 5.5, "lifetime_ps": 10, "percent_of_heat": 1.7}, {"branch": 3, "at": "q = (1/15, 0, 0)", "equivalent_wavevectors": 6, "frequency_cm-1": 30, "speed_km_per_s": 5.0, "lifetime_ps": 32, "percent_of_heat": 1.6}, {"branch": 3, "at": "q = (1/5, 2/15, 1/15)", "equivalent_wavevectors": 48, "frequency_cm-1": 127, "speed_km_per_s": 5.1, "lifetime_ps": 4.8, "percent_of_heat": 1.3}, {"branch": 3, "at": "q = (2/15, 1/15, 1/15)", "equivalent_wavevectors": 24, "frequency_cm-1": 86, "speed_km_per_s": 5.6, "lifetime_ps": 6.5, "percent_of_heat": 1.1}, {"branch": 3, "at": "q = (4/15, 2/15, 1/15)", "equivalent_wavevectors": 48, "frequency_cm-1": 148, "speed_km_per_s": 4.6, "lifetime_ps": 4.8, "percent_of_heat": 1.1}, {"branch": 2, "at": "q = (1/15, 0, 0)", "equivalent_wavevectors": 6, "frequency_cm-1": 22, "speed_km_per_s": 3.7, "lifetime_ps": 35, "percent_of_heat": 1.0}, {"branch": 1, "at": "q = (1/15, 0, 0)", "equivalent_wavevectors": 6, "frequency_cm-1": 22, "speed_km_per_s": 3.7, "lifetime_ps": 35, "percent_of_heat": 1.0}], "heat_capacity_weighted_anharmonic_linewidth_percent_of_frequency": 0.94, "cubic_forces_at_classical_thermal_displacements_percent_of_harmonic": 14, "four_phonon_percent_of_heat_carrying_phonons_scattering": 9, "tunnelling_percent_of_conductivity": 2}, "ground_state": {"method": "r²SCAN", "program": "dft", "energy_above_hull_meV_per_atom": 0, "magnetic_order": "ferromagnetic"}, "notes_on_the_results": {"notes": ["The conductivity would be 12% higher without four-phonon scattering, and 7% lower in the relaxation-time approximation.", "Our own correction for the longest sound waves, which phono3py's mesh samples poorly, gives 3% of the conductivity.", "A separate calculation of its harmonic spectrum, by frozen waves, found no imaginary mode at its own wavevectors.", "The remaining notes are on the crystal's structure and ground state.", "Only estimates put some other structures of this formula higher, so one may still be lower. They rest partly on a stored DFT result in the DFT code's r²SCAN, and partly on a structure that a learned potential relaxed, and DFT didn't."]}, "run_times": {"this_property": ["Drawing of randomly displaced supercells: 1 s on 4 vCPUs (AMD EPYC).", "r²SCAN single point, 76 runs (spin-polarised): from 29 s (16 atoms, 80 k-points) to 10 min (32 atoms, 144 k-points) on 16 vCPUs, summing to 2.5 h.", "phono3py and FourPhonon, phonon Boltzmann transport with three-phonon scattering and randomly sampled four-phonon processes, after a fit of force constants to given forces (4 atoms, 3,375 three-phonon q-points): 1.9 min on 16 vCPUs (AMD EPYC).", "Together these used 40 vCPU-hours."]}}